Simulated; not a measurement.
{"subject": "A step of wet etching: the Si–O bond of Si(OH)₃–OTi(OH)₃, attacked in water by H₃PO₄, with 3 further water molecules", "context": "The cluster is a free molecule that stands for one site of a silicate of Ti, with no lattice to hold it. A metal starts with at most four neighbours here, fewer than it has in many solids, and so may react far more easily than its film. Its levels include its uptake of water, which is taken to be fast, so they aren't like for like with a nonmetal's. It can take up only the case's own few waters, which it shares with any second metal, so it may still have too few. The etchant is met in hot phosphoric acid. Clusters and etchants are crossed systematically, so this needn't be a workable etch, and one step's rate isn't a film's etch rate.", "cluster_smiles": "[OH][Ti]([OH])([OH])[O:2][Si:1](O)(O)O", "etchant_smiles": "[OH:3]P(O)(O)=O", "numbered_atoms": "1 is the centre, 2 leaves it, and 3 or an atom like it attacks. Protons on N, O, S and halogens are free to move, so the names are of the starting forms.", "total_charge": 0, "method": {"search": "A learned potential (OrbMol-v2), with a correction for the solvent that we fitted to DFT, searched at random for the complexes, intermediates and saddles, with protons passing directly or by way of the other molecules. It kept only paths on which the named etchant breaks the named bond, though a water may bind the centre too, and which leave the cluster's other bonds whole. So an attack by another of the molecules, on another bond or on a capping group may be faster. It also left out structures with a further bridge to a metal, which can be much lower. Most of that search ran on a quicker network that we taught to copy the potential, which then refined the lowest. A second search tried more of the waters on each metal, and other ways of sharing them and their protons, at the minima and saddles of the likelier paths, and a third did so again at those that then seemed to decide the barrier. DFT converged those that seemed clearly lower, and ωB97M-V chose among them. B3LYP-D4 binds each of a metal's ligands about 10 kJ/mol more weakly than ωB97M-V. That, and its liking for H₃O⁺, were then allowed for in choosing those forms, the paths and the side wells. All structures are closed shells, so no path by way of radicals, or of the solid's own electrons and holes, was searched.", "structures_and_vibrations": "B3LYP-D4 in PySCF, in a C-PCM continuum of water with SMD's radii (but at least 2 Å for metals), then converged the lowest candidates, followed each saddle downhill to both its ends by relaxations in short steps, and gave the vibrations, by differences of its forces. Its basis is def2-SVP on H to F, and def2-TZVP on heavier atoms without the main groups' f functions, with diffuse functions on N, chalcogens and halogens. Every structure, vibration and energy here is from DFT or beyond. ", "energies": "Final energies are single points by PySCF, in the def2-TZVPD basis with density fitting, in SMD's continuum of water at 25 °C, with SMD18's radii for Br and I and at least 2 Å for each metal. Elements past Kr have def2's scalar-relativistic core potentials, and there is no other relativity, no spin–orbit coupling and no counterpoise correction. The second continuum is C-PCM, with 1.2 times the van der Waals radii (1.32 Å for H, and at least 2.4 Å for metals) and no surface tensions. The values in a vacuum are on the same structures. There most ions with two or more negative charges don't bind their last electrons, which only the basis holds in. CCSD(T) is a composite estimate of its basis limit in a vacuum, with ωB97M-V's solvation energy added: Hartree–Fock in quadruple zeta, MP2's correlation extrapolated from triple and quadruple zeta (both by PySCF), and Psi4's DLPNO-CCSD(T) less its local MP2 in triple zeta, with its normal cut-offs, but for a tight one on pairs and looser ones on triples. The bases are jun-cc-pV(n+d)Z for H, B to F and Al to Cl, cc-pwCVnZ for the d block, and aug-cc-pwCVnZ less its highest diffuse shell for the heavier p block, with core potentials from Cu on. The d block's outer cores and the heavier p block's d shells are correlated, and other cores are frozen. On 14 small reactions of ours, the local approximation was 0.014 eV (0.6% of their mean size) from canonical CCSD(T) on average, and at most 0.04 eV (3%), and bound every complex a little too weakly.", "charges_and_bond_orders": "Charges, Wiberg's bond orders (both in intrinsic atomic orbitals) and frontier levels are ωB97M-V's in SMD. Atoms are numbered by their lines in that point's own structure, and angles are in degrees.", "free_energies": "A free energy adds to each method's energy the zero-point and thermal terms of a rigid rotor and harmonic oscillator, with Grimme's free-rotor entropy for soft modes, at 1 mol/L. Each state is the lowest arrangement that was found for it, with no symmetry number or entropy of conformers, so values are for one bond. Changes of conformer and of hydrogen bonds, the moves of protons away from an intermediate's centre or within the reactants' and products' complexes, and a metal's uptake of water are all taken to be fast.", "barriers_and_rates": "The barrier is the largest rise in free energy along the path, from the separate reactants, their complex, or any intermediate that is reached before that rise's top. B3LYP-D4, with estimated thermal terms, judges which minima off the path are so reached. But where such a minimum seemed deep enough to raise the barrier, and its way in lay within about 30 kJ/mol of that top, ωB97M-V at 25 °C settles it for all methods. Every method's barrier is along the path that is lowest by ωB97M-V, which needn't be its own lowest. Rates are Eyring's, with no tunnelling or recrossing. The continuum is that of pure water at 25 °C at every temperature, which is a rough stand-in for a hot or concentrated bath, and its own entropy is counted in the energy. Bringing molecules together costs a gas's entropy here, so a barrier from the separate reactants probably grows too fast with temperature, by roughly 15 kJ/mol in 100 K, and these rates give no reliable activation energy."}, "known_errors": "These calculations missed their check against measurements, in every method. On 31 measured rates of molecules in water, ωB97M-V's barriers are 13 kJ/mol (17%) off on average, which is over a hundredfold in rate. It orders 49 of 53 clearly different pairs of molecules' rates rightly, but its differences are about as far off as the measured ones are large. Against 19 etch rates of Si, Ge and their compounds, each taken as one site's barrier, it's 27 kJ/mol (30%) off, and orders only 16 of 21 clear pairs rightly, so it doesn't predict selectivities. Its 22 activation energies are 30 kJ/mol (51%) too low on average. No molecule tested an oxidation, fluoride's attack on Si, or any bond of Si or Ge but Si–O, and nothing tested HfO₂, ZrO₂, a low-k film or any III–V compound but AlN. For Si–O bonds, ωB97M-V's barriers are 13 kJ/mol (19%) too high on average for four methylsiloxanes with H₃O⁺ and OH⁻, but 30 (30%) too low against six etch rates of silica. In our own tests, three new searches in place of the one, with an earlier and less thorough way of following them up, moved 102 barriers by 4 kJ/mol (6%) on average, 13 of them by over 10, and by at most 26. Converging and vibrating the structures again in a triple-zeta basis on every atom moved 21 smaller cases' barriers by 1.2 kJ/mol (1.4%) on average, and by at most 4. The forces leave out the grid's response. Adding it, on a finer grid, moved 34 structures' free energies by 0.3 kJ/mol on average (0.4% of a typical barrier), and by at most 3.", "separate_reactants": {"about": "The zero of every level is the cluster alone at 1 mol/L, and the etchant together with its waters at 1 mol/L, each in the continuum. Its metal has taken up no more water there, so the other levels include any that it then binds.", "cluster": {"centre": "Si2", "centre's_charge": 1.95, "centre's_neighbours": [{"atoms": "Si2–O5", "group": "O(Ti), which leaves", "length_ang": 1.634, "bond_order": 0.74, "charge": -0.91, "hydrogen_bonds_accepted": 0}, {"atoms": "Si2–O1", "group": "OH", "length_ang": 1.634, "bond_order": 0.75, "charge": -0.92, "hydrogen_bonds_accepted": 0, "angle_from_the_leaving_atom": 112}, {"atoms": "Si2–O3", "group": "OH", "length_ang": 1.634, "bond_order": 0.74, "charge": -0.92, "hydrogen_bonds_accepted": 0, "angle_from_the_leaving_atom": 112}, {"atoms": "Si2–O4", "group": "OH", "length_ang": 1.641, "bond_order": 0.74, "charge": -0.93, "hydrogen_bonds_accepted": 0, "angle_from_the_leaving_atom": 107}], "highest_filled_eV": -11.263, "lowest_empty_eV": 0.496}, "etchant_with_its_waters": {"molecules": "H₃PO₄ + 3 H₂O", "highest_filled_eV": -11.023, "imaginary_modes_counted_as_real_per_cm": ["14i"]}}, "mechanism": "associative: the centre takes a new group, and the bond breaks afterwards", "lowest_path_found": [{"point": "the reactants' complex", "molecules": "SiTiH₁₁O₉⁺ + H₂PO₄⁻ + H₂O", "free_energy_at_25_C_kJ_per_mol": {"ωB97M-V": -20.8, "PBE0-D3(BJ)": -15.0, "r²SCAN-D4": -26.9, "LC-ωPBE-D3(BJ)": -16.5, "ωB97M-V in C-PCM": -23.0}, "energy_without_thermal_terms_by_ωB97M-V_kJ_per_mol": -110.8, "centre": "Si6", "centre's_charge": 1.93, "centre's_neighbours": [{"atoms": "Si6–O5", "group": "O(Ti), which leaves", "length_ang": 1.626, "bond_order": 0.75, "charge": -0.88, "hydrogen_bonds_accepted": 0}, {"atoms": "Si6–O7", "group": "OH", "length_ang": 1.632, "bond_order": 0.76, "charge": -0.91, "hydrogen_bonds_accepted": 0, "angle_from_the_leaving_atom": 112}, {"atoms": "Si6–O8", "group": "OH", "length_ang": 1.659, "bond_order": 0.69, "charge": -0.9, "hydrogen_bonds_accepted": 1, "angle_from_the_leaving_atom": 107}, {"atoms": "Si6–O9", "group": "OH", "length_ang": 1.628, "bond_order": 0.77, "charge": -0.93, "hydrogen_bonds_accepted": 0, "angle_from_the_leaving_atom": 113}]}, {"point": "saddle 1", "what": "Between the two ends of its descents, Si6–O14 forms.", "unstable_mode_per_cm": "130i", "that_mode_mostly_changes": ["Si6–O14"], "free_energy_at_25_C_kJ_per_mol": {"ωB97M-V": 17.1, "PBE0-D3(BJ)": 31.8, "r²SCAN-D4": 18.4, "LC-ωPBE-D3(BJ)": 23.5, "ωB97M-V in C-PCM": 12.7}, "energy_without_thermal_terms_by_ωB97M-V_kJ_per_mol": -71.7, "centre": "Si6", "centre's_charge": 1.88, "centre's_neighbours": [{"atoms": "Si6–O5", "group": "O(Ti), which leaves", "length_ang": 1.642, "bond_order": 0.69, "charge": -0.82, "hydrogen_bonds_accepted": 0}, {"atoms": "Si6–O7", "group": "OH", "length_ang": 1.65, "bond_order": 0.74, "charge": -0.91, "hydrogen_bonds_accepted": 0, "angle_from_the_leaving_atom": 119}, {"atoms": "Si6–O8", "group": "OH", "length_ang": 1.647, "bond_order": 0.74, "charge": -0.91, "hydrogen_bonds_accepted": 0, "angle_from_the_leaving_atom": 117}, {"atoms": "Si6–O9", "group": "OH", "length_ang": 1.709, "bond_order": 0.6, "charge": -0.87, "hydrogen_bonds_accepted": 2, "angle_from_the_leaving_atom": 95}, {"atoms": "Si6–O14", "group": "O(P)", "length_ang": 2.219, "bond_order": 0.25, "charge": -1.03, "hydrogen_bonds_accepted": 0, "angle_from_the_leaving_atom": 84}]}, {"point": "intermediate 1", "what": "an adduct", "molecules": "SiTiH₁₃PO₁₃ + H₂O", "free_energy_at_25_C_kJ_per_mol": {"ωB97M-V": 13.3, "PBE0-D3(BJ)": 27.0, "r²SCAN-D4": 12.7, "LC-ωPBE-D3(BJ)": 17.5, "ωB97M-V in C-PCM": 5.2}, "energy_without_thermal_terms_by_ωB97M-V_kJ_per_mol": -77.7, "centre": "Si6", "centre's_charge": 1.86, "centre's_neighbours": [{"atoms": "Si6–O5", "group": "O(Ti), which leaves", "length_ang": 1.669, "bond_order": 0.64, "charge": -0.81, "hydrogen_bonds_accepted": 0}, {"atoms": "Si6–O7", "group": "OH", "length_ang": 1.668, "bond_order": 0.71, "charge": -0.92, "hydrogen_bonds_accepted": 0, "angle_from_the_leaving_atom": 120}, {"atoms": "Si6–O8", "group": "OH", "length_ang": 1.663, "bond_order": 0.72, "charge": -0.92, "hydrogen_bonds_accepted": 0, "angle_from_the_leaving_atom": 119}, {"atoms": "Si6–O9", "group": "OH", "length_ang": 1.758, "bond_order": 0.54, "charge": -0.86, "hydrogen_bonds_accepted": 2, "angle_from_the_leaving_atom": 89}, {"atoms": "Si6–O14", "group": "O(P)", "length_ang": 1.903, "bond_order": 0.42, "charge": -0.98, "hydrogen_bonds_accepted": 0, "angle_from_the_leaving_atom": 88}]}, {"point": "saddle 2", "what": "Between the two ends of its descents, Si6–O5 breaks.", "unstable_mode_per_cm": "60i", "that_mode_mostly_changes": ["O5–Si6"], "free_energy_at_25_C_kJ_per_mol": {"ωB97M-V": 37.9, "PBE0-D3(BJ)": 50.1, "r²SCAN-D4": 37.9, "LC-ωPBE-D3(BJ)": 37.7, "ωB97M-V in C-PCM": 42.7}, "energy_without_thermal_terms_by_ωB97M-V_kJ_per_mol": -46.9, "centre": "Si6", "centre's_charge": 1.88, "centre's_neighbours": [{"atoms": "Si6–O5", "group": "O(Ti), which leaves", "length_ang": 2.052, "bond_order": 0.34, "charge": -0.62, "hydrogen_bonds_accepted": 0}, {"atoms": "Si6–O7", "group": "OH", "length_ang": 1.707, "bond_order": 0.61, "charge": -0.9, "hydrogen_bonds_accepted": 1, "angle_from_the_leaving_atom": 178}, {"atoms": "Si6–O8", "group": "OH", "length_ang": 1.658, "bond_order": 0.73, "charge": -0.91, "hydrogen_bonds_accepted": 0, "angle_from_the_leaving_atom": 85}, {"atoms": "Si6–O9", "group": "OH", "length_ang": 1.657, "bond_order": 0.73, "charge": -0.91, "hydrogen_bonds_accepted": 0, "angle_from_the_leaving_atom": 85}, {"atoms": "Si6–O13", "group": "O(P)", "length_ang": 1.666, "bond_order": 0.63, "charge": -0.99, "hydrogen_bonds_accepted": 0, "angle_from_the_leaving_atom": 85}]}, {"point": "the products' complex", "molecules": "SiH₄PO₇⁻ + TiH₉O₆⁺ + H₂O", "free_energy_at_25_C_kJ_per_mol": {"ωB97M-V": 0.4, "PBE0-D3(BJ)": 7.9, "r²SCAN-D4": -0.5, "LC-ωPBE-D3(BJ)": -0.7, "ωB97M-V in C-PCM": 0.3}, "energy_without_thermal_terms_by_ωB97M-V_kJ_per_mol": -83.5, "centre": "Si6", "centre's_charge": 1.96, "centre's_neighbours": [{"atoms": "Si6–O5", "group": "O(Ti), which leaves", "length_ang": 3.403, "bond_order": 0, "charge": -0.64, "hydrogen_bonds_accepted": 1}, {"atoms": "Si6–O7", "group": "OH", "length_ang": 1.626, "bond_order": 0.77, "charge": -0.91, "hydrogen_bonds_accepted": 0}, {"atoms": "Si6–O8", "group": "OH", "length_ang": 1.644, "bond_order": 0.73, "charge": -0.9, "hydrogen_bonds_accepted": 1}, {"atoms": "Si6–O9", "group": "OH", "length_ang": 1.616, "bond_order": 0.8, "charge": -0.94, "hydrogen_bonds_accepted": 0}, {"atoms": "Si6–O13", "group": "O(P)", "length_ang": 1.657, "bond_order": 0.67, "charge": -0.99, "hydrogen_bonds_accepted": 0}]}], "barrier": {"at_25_C_kJ_per_mol": {"ωB97M-V": 58.7, "PBE0-D3(BJ)": 65.1, "r²SCAN-D4": 64.9, "LC-ωPBE-D3(BJ)": 54.3, "ωB97M-V in C-PCM": 65.8}, "range_over_the_methods_kJ_per_mol": 11.5, "that_range_as_percent_of_ωB97M-V's_barrier": 20, "by_ωB97M-V_it_runs": "from the reactants' complex to saddle 2", "its_parts_by_ωB97M-V_kJ_per_mol": {"energy_in_a_vacuum": 178.0, "the_continuum": -114.1, "zero_point_energy": -3.9, "thermal_enthalpy": 1.1, "minus_T_times_entropy": -2.5}, "the_same_rise_by_the_structures'_B3LYP-D4_kJ_per_mol": 59.1}, "rates": [{"celsius": 25, "barrier_by_ωB97M-V_kJ_per_mol": 58.7, "log10_of_the_rate_per_second_with_1_mol_per_L_of_etchant": {"ωB97M-V": 2.5, "PBE0-D3(BJ)": 1.4, "r²SCAN-D4": 1.4, "LC-ωPBE-D3(BJ)": 3.3, "ωB97M-V in C-PCM": 1.3}}, {"celsius": 80, "barrier_by_ωB97M-V_kJ_per_mol": 58.6, "log10_of_the_rate_per_second_with_1_mol_per_L_of_etchant": {"ωB97M-V": 4.2, "PBE0-D3(BJ)": 3.3, "r²SCAN-D4": 3.3, "LC-ωPBE-D3(BJ)": 4.9, "ωB97M-V in C-PCM": 3.2}}, {"celsius": 160, "barrier_by_ωB97M-V_kJ_per_mol": 69.2, "log10_of_the_rate_per_second_with_1_mol_per_L_of_etchant": {"ωB97M-V": 4.6, "PBE0-D3(BJ)": 3.1, "r²SCAN-D4": 4.6, "LC-ωPBE-D3(BJ)": 4.6, "ωB97M-V in C-PCM": 4.0}}], "net_reaction": {"about": "That bond's reaction with the neutral reagent, between separate molecules in the continuum with no explicit water, each at 1 mol/L but for water, which is pure. Against eight measured equilibria, ωB97M-V's net reactions are 28 kJ/mol (109%) too favourable for the four in which HF replaces a borate's OH, and 6 (47%) off on average for the rest.", "smiles": "O=P(O)(O)O + O[Si](O)(O)[O][Ti]([OH])([OH])[OH] >> O=P(O)(O)O[Si](O)(O)O + [OH][Ti]([OH])([OH])[OH]", "free_energy_at_25_C_kJ_per_mol": {"ωB97M-V": 10.5, "PBE0-D3(BJ)": 12.1, "r²SCAN-D4": 12.1, "LC-ωPBE-D3(BJ)": 10.4, "CCSD(T)": 14.5, "ωB97M-V in C-PCM": 8.1}, "energy_without_thermal_terms_by_ωB97M-V_kJ_per_mol": 19.3}, "other_saddles_or_held_points": {"about": "These are the structures' own B3LYP-D4 energies, with no thermal terms, above the reactants' complex. None is on the paths above.", "list": [{"between": ["the reactants' complex", "an adduct"], "is_a_saddle": true, "energy_kJ_per_mol": 70.3, "changing_bonds_ang": ["Si–O 2.19", "O–H 1.40", "O–H 1.07"]}, {"between": ["an adduct", "an adduct"], "is_a_saddle": true, "energy_kJ_per_mol": 81.3, "changing_bonds_ang": ["O–H 1.16", "O–H 1.26"]}, {"between": ["the products' complex", "an adduct"], "is_a_saddle": true, "energy_kJ_per_mol": 82.9, "changing_bonds_ang": ["O–Si 2.28", "O–H 1.42", "O–H 1.07"]}, {"between": ["an adduct", "a side reaction's product"], "is_a_saddle": true, "energy_kJ_per_mol": 84.3, "changing_bonds_ang": ["Ti–O 2.68", "O–H 1.17", "O–H 1.24"]}, {"between": ["intermediate 1", "an adduct"], "is_a_saddle": true, "energy_kJ_per_mol": 97.4, "changing_bonds_ang": ["O–H 1.18", "O–H 1.25"]}, {"between": ["the products' complex", "an adduct"], "is_a_saddle": true, "energy_kJ_per_mol": 104.8, "changing_bonds_ang": ["O–Si 2.31", "O–H 1.49", "O–H 1.04"]}]}, "starts_in_the_search": 9286, "series": ["Si(OH)₃ bound to a metal through O, in which what changes is the group that leaves", "Si(OH)₃–OTi(OH)₃ with each etchant"], "structures_ang": {"the separate cluster": ["O 0.521 -0.227 -2.953", "Si -0.075 0.520 -1.628", "O 0.066 2.094 -2.047", "O -1.636 0.092 -1.358", "O 0.772 0.167 -0.277", "Ti 0.505 -0.461 1.419", "O 1.384 -2.027 1.698", "O -1.304 -0.715 1.428", "O 1.057 0.700 2.686", "H 0.491 -1.194 -2.992", "H -0.253 2.767 -1.428", "H -1.828 -0.224 -0.451", "H 1.195 -2.852 1.221", "H -1.922 -0.311 2.059", "H 1.029 1.670 2.623"], "the reactants' complex": ["O -1.208 -1.031 -0.561", "Ti 0.248 -1.827 0.804", "O -0.370 -3.500 0.379", "O -2.782 0.671 1.748", "O 1.492 -1.489 -0.510", "Si 2.325 -0.416 -1.402", "O 3.777 -0.992 -1.875", "O 2.486 0.952 -0.477", "O 1.588 -0.034 -2.803", "O -1.547 3.536 -1.637", "P -0.607 2.375 -1.083", "O 0.847 3.017 -1.234", "O -0.696 1.133 -1.941", "O -0.962 2.186 0.367", "O 0.528 0.269 1.421", "O -1.380 -1.536 2.170", "O 1.326 -2.294 2.193", "H -1.030 -0.202 -1.101", "H -0.979 -3.612 -0.369", "H -3.595 0.497 1.249", "H 4.400 -1.310 -1.204", "H 2.069 0.864 0.406", "H 0.719 0.423 -2.673", "H -1.475 3.698 -2.593", "H 1.565 2.370 -1.008", "H -1.996 -2.284 2.226", "H 0.586 0.394 2.381", "H -0.070 0.993 1.071", "H -2.231 1.245 1.163", "H -1.939 -0.708 2.041", "H 1.039 -2.428 3.110", "H -2.126 -0.963 -0.258"], "saddle 1": ["O -1.399 1.891 -0.670", "Ti -1.161 -0.284 -0.894", "O -1.235 -2.133 -0.696", "O -2.001 -0.124 1.114", "O 0.483 -0.034 -0.224", "Si 1.612 0.901 0.518", "O 1.261 1.584 1.978", "O 3.186 0.656 0.100", "O 1.298 2.283 -0.437", "O -0.366 -1.389 2.726", "P 0.919 -1.927 2.168", "O 0.640 -2.957 0.988", "O 1.562 -2.867 3.295", "O 1.963 -0.909 1.752", "O -0.889 -0.054 -2.667", "O -3.283 -0.131 -1.288", "O 0.968 1.860 -3.157", "H -1.884 2.335 -1.383", "H -2.041 -2.662 -0.804", "H -2.094 0.790 1.426", "H -1.402 -0.593 1.775", "H 3.582 -0.117 0.531", "H -0.222 0.631 -2.951", "H 1.389 0.987 2.730", "H -0.082 -2.680 0.346", "H 1.731 3.109 -0.176", "H -0.496 2.296 -0.643", "H 1.192 2.051 -2.216", "H -3.906 -0.505 -0.643", "H -3.593 -0.399 -2.168", "H 2.481 -3.133 3.121", "H 1.788 1.524 -3.550"], "intermediate 1": ["O -1.395 1.737 -0.837", "Ti -1.087 -0.426 -0.915", "O -1.096 -2.266 -0.556", "O -2.032 -0.170 1.059", "O 0.507 -0.076 -0.213", "Si 1.610 0.894 0.580", "O 1.145 1.789 1.909", "O 3.206 0.857 0.115", "O 1.210 2.207 -0.520", "O -0.285 -1.198 2.768", "P 1.028 -1.676 2.231", "O 0.832 -2.804 1.141", "O 1.923 -2.396 3.335", "O 1.972 -0.582 1.724", "O -0.757 -0.325 -2.694", "O -3.203 -0.395 -1.400", "O 1.221 1.472 -3.163", "H -1.814 2.127 -1.619", "H -1.896 -2.815 -0.586", "H -2.194 0.757 1.294", "H -1.424 -0.538 1.766", "H 3.730 0.176 0.561", "H -0.061 0.327 -2.984", "H 1.260 1.339 2.757", "H 0.062 -2.651 0.502", "H 1.600 3.066 -0.307", "H -0.481 2.135 -0.766", "H 1.275 1.815 -2.235", "H -3.839 -0.747 -0.756", "H -3.469 -0.731 -2.272", "H 1.487 -3.140 3.784", "H 0.967 2.237 -3.701"], "saddle 2": ["O -2.793 -1.404 1.288", "Ti -1.114 -0.658 1.431", "O -1.582 1.261 0.896", "O 0.641 0.108 2.403", "O -0.353 -0.982 -0.023", "Si 0.470 -0.876 -1.900", "O 1.182 -0.735 -3.445", "O -1.044 -0.397 -2.375", "O 0.833 -2.477 -1.676", "O 2.092 1.567 0.827", "P 1.525 1.652 -0.566", "O 0.136 2.245 -0.674", "O 1.536 0.210 -1.224", "O 2.548 2.467 -1.466", "O 2.266 1.701 -3.971", "O -2.083 0.162 3.533", "O -0.504 -2.370 2.572", "H -3.061 -1.884 0.488", "H -0.900 1.720 0.263", "H 0.576 0.527 3.274", "H 0.739 -1.211 -4.161", "H -1.706 -0.375 -1.669", "H 0.520 -2.844 -0.836", "H -1.182 -2.825 3.099", "H -1.826 1.883 1.599", "H 0.275 -2.266 3.143", "H 1.619 2.228 -4.464", "H 2.451 2.255 -2.449", "H 1.843 0.809 -3.853", "H -1.503 0.195 4.310", "H -2.835 -0.389 3.803", "H 1.233 0.702 1.825"], "the products' complex": ["O 0.866 -2.657 -0.688", "Ti -0.974 -1.716 -0.333", "O -2.620 -0.474 -0.583", "O -1.501 -2.435 -2.639", "O -0.562 -1.160 1.169", "Si 1.197 1.605 2.086", "O 2.025 2.489 3.171", "O 2.008 1.445 0.665", "O 0.940 0.189 2.820", "O -0.166 2.281 -0.796", "P -1.073 2.595 0.368", "O -2.386 1.882 0.448", "O -0.236 2.348 1.712", "O -1.410 4.155 0.427", "O -0.077 -0.208 -1.650", "O -1.921 -3.288 -0.024", "O 2.887 -1.087 -0.156", "H 1.676 -2.088 -0.476", "H -2.547 0.464 -0.198", "H -0.898 -2.109 -3.325", "H 2.368 3.358 2.915", "H 1.477 1.761 -0.104", "H 0.366 -0.428 2.278", "H 2.590 -0.205 0.166", "H -2.998 -0.400 -1.474", "H 3.488 -1.420 0.528", "H -0.145 0.743 -1.345", "H -0.634 4.737 0.355", "H 0.856 -0.349 -1.872", "H 1.005 -3.044 -1.567", "H -2.059 -3.586 0.889", "H -1.542 -3.396 -2.766"]}, "run_times": ["search by a learned potential (OrbMol-v2) plus a model of solvation (32 atoms): 564 s on 32 vCPUs (AMD EPYC).", "convergence of saddles, with the descents to their ends, by B3LYP-D4 in C-PCM water, in PySCF, 11 runs (32 atoms): 987 to 2,448 s each on 16 vCPUs (AMD EPYC, Intel Xeon).", "relaxation of the lowest candidates by B3LYP-D4 in C-PCM water, in PySCF, 10 runs (32 atoms): 71 to 981 s each on 16 vCPUs (AMD EPYC, Intel Xeon).", "search by a learned potential (OrbMol-v2) plus a model of solvation, 6 runs (14 to 32 atoms): 167 to 3,240 s each on 16 vCPUs (AMD EPYC, Intel Xeon).", "vibrations by B3LYP-D4 in C-PCM water, in PySCF, 6 runs (32 atoms): 1,415 to 1,779 s each on 32 vCPUs (AMD EPYC, Intel Xeon).", "def2-TZVPD single points in PySCF, in four functionals in SMD water, and in ωB97M-V also in C-PCM and a vacuum, 12 runs (32 atoms): 1,091 to 2,537 s each on 8 vCPUs (AMD EPYC, Intel Xeon).", "relaxation of the lowest candidates by B3LYP-D4 in C-PCM water, in PySCF, 2 runs (14 to 15 atoms): 173 to 236 s each on 8 vCPUs (AMD EPYC, Intel Xeon).", "vibrations by B3LYP-D4 in C-PCM water, in PySCF, 4 runs (14 to 17 atoms): 196 to 231 s each on 16 vCPUs (AMD EPYC).", "relaxation of the lowest candidates by B3LYP-D4 in C-PCM water, in PySCF, 4 runs (8 to 17 atoms): 66 to 276 s each on 4 vCPUs (AMD EPYC, Intel Xeon).", "def2-TZVPD single points in PySCF, in four functionals in SMD water, and in ωB97M-V also in C-PCM and a vacuum, 6 runs (8 to 17 atoms): 177 to 328 s each on 4 vCPUs (AMD EPYC, Intel Xeon).", "search by a learned potential (OrbMol-v2) plus a model of solvation, 2 runs (8 to 9 atoms): 161 to 205 s each on 4 vCPUs (AMD EPYC, Intel Xeon).", "vibrations by B3LYP-D4 in C-PCM water, in PySCF, 2 runs (8 to 9 atoms): 79 to 149 s each on 4 vCPUs (AMD EPYC)."]}